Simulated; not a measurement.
{"formula": "CaP2O6", "space_group": "Cc", "property": "point defect", "of": {"defect": "interstitial H"}, "method": {"name": "r²SCAN supercell at one k-point, searched from several starting structures in PBEsol, corrected for its size, and set against HSE06's band edges", "program": "VASP 6.6.1, with our DFT code for the band edges and the permittivity, and pydefect 0.10.1 for the correction", "known_error": "Hydrogen's levels were 0.07 eV from measured ones on average in eight semiconductors, though in wide gaps it came out deep where a shallow state is also seen; formation energies were 0.5 eV off for Schottky and Frenkel pairs, nearly all in halides, and a like calculation of neutral oxygen vacancies was 0.8 eV off."}, "notes": ["Charges from +1 to −1 were calculated, in a supercell of 144 atoms whose images lie 13.5 Å apart. There, at one mean-value k-point, away from Γ, VASP relaxed eleven defect structures with PBEsol, and then, with r²SCAN, the best at each charge that the defect held. A relaxation stops, often at its first step in the second functional, once it is predicted to gain under 4 meV more in the first or 8 meV in the second, and that gain is counted. One that runs out of steps may have up to 50 meV left. The size correction (after Kumagai and Oba) uses a static permittivity of 5.8 to 13.6 by axis.", "Only its likeliest places were calculated, so a lower one may have been missed. Only the nearest neighbours are listed, so longer bonds may be left out. HSE06 often makes so wide a gap too narrow, by a few tenths of an eV or, in the widest, by over 2 eV, so levels may lie further from one edge or both than is given, and one just inside the true gap may be missed. The edges' error also passes into the formation energies of charged states, and of those with a shallow or localised carrier.", "The remaining notes are on the crystal's structure and ground state.", "A real form can lie above another if it is made at high pressure or temperature. DFT can also misrank two forms, as r²SCAN puts rutile above anatase, and hcp Co above bcc.", "The gap in r²SCAN is typically 20 to 30% too narrow, by our tests."], "structure": {"cell": {"a": 13.694, "b": 20.015, "c": 6.757, "beta": 94.62}, "sites": [["Ca", "4a", 0, 0.0526, 0], ["Ca", "4a", -0.0005, 0.432, 0.508], ["Ca", "4a", 0.2429, 0.3096, 0.5157], ["Ca", "4a", 0.2569, 0.1919, 0.9923], ["P", "4a", 0.0733, 0.2939, 0.1738], ["P", "4a", 0.0854, 0.1681, 0.6642], ["P", "4a", 0.1696, 0.0703, 0.3736], ["P", "4a", 0.1854, 0.4452, 0.8353], ["P", "4a", 0.3173, 0.445, 0.1964], ["P", "4a", 0.3497, 0.0674, 0.6288], ["P", "4a", 0.4196, 0.1774, 0.3646], ["P", "4a", 0.4368, 0.3131, 0.8367], ["O", "4a", 0.0163, 0.2299, 0.2362], ["O", "4a", 0.0295, 0.3059, 0.951], ["O", "4a", 0.0558, 0.3516, 0.3047], ["O", "4a", 0.0768, 0.146, 0.873], ["O", "4a", 0.1029, 0.0159, 0.2922], ["O", "4a", 0.109, 0.4895, 0.9065], ["O", "4a", 0.1126, 0.1048, 0.5414], ["O", "4a", 0.1565, 0.2236, 0.6451], ["O", "4a", 0.1522, 0.3902, 0.6963], ["O", "4a", 0.1785, 0.2745, 0.1696], ["O", "4a", 0.2069, 0.1196, 0.2351], ["O", "4a", 0.2505, 0.4124, 0.0183], ["O", "4a", 0.2586, 0.0347, 0.502], ["O", "4a", 0.2658, 0.4856, 0.7288], ["O", "4a", 0.3183, 0.1124, 0.7867], ["O", "4a", 0.3172, 0.4007, 0.3732], ["O", "4a", 0.3396, 0.2787, 0.8297], ["O", "4a", 0.3515, 0.2301, 0.4209], ["O", "4a", 0.4037, 0.1073, 0.4674], ["O", "4a", 0.4174, 0.0121, 0.6981], ["O", "4a", 0.4175, 0.4629, 0.1406], ["O", "4a", 0.4217, 0.1623, 0.1483], ["O", "4a", 0.4393, 0.3802, 0.745], ["O", "4a", 0.4789, 0.3134, 0.0656]], "relaxed_in": "r²SCAN", "starting_structure": "a measured one from the Crystallography Open Database"}, "values": {"host_band_gap_eV": 7.69, "stable_charges": [1, -1], "transition_levels": [{"charges": "+1/-1", "above_valence_band_eV": 4.47, "below_conduction_band_eV": 3.22}], "formation_energy_with_fermi_level_at_valence_band_top_eV": {"+1": -2.35, "-1": 6.59}, "formation_energy_with_fermi_level_in_mid_gap_eV": 1.5, "growth_for_these_energies": {"favours_the_defect": "most", "chemical_potentials_from_elements_at_0_K_eV": {"H": -0.71}, "in_equilibrium_with": ["H₂ gas at 1000 K and 1 bar"]}}, "ground_state": {"method": "r²SCAN", "program": "our DFT code", "energy_above_hull_meV_per_atom": 18, "magnetic_order": "none"}, "notes_on_the_results": {"notes": ["Aligned by the mean electrostatic potential, HSE06's valence-band top lies 0.84 eV below r²SCAN's, and its conduction-band bottom 0.35 eV above r²SCAN's, whose gap is 6.50 eV with the supercell's settings. Unless it is said below, a deep level stays put while those edges move, so its depth changes by that edge's shift.", "The level (+1/−1) takes more than one electron at once (negative U), and there the charge 0 lies 1.45 eV higher.", "At a charge of +1, it has 1 O at 1.01 Å, and 2 O atoms have moved 0.6 to 0.8 Å off their sites. At a charge of −1, it has 1 P at 1.40 Å.", "With the Fermi level at the valence-band top, the formation energy is 3.58 eV at a charge of 0. By these runs that charge is never stable.", "H₂ is taken as no richer than at 1000 K and 1 bar, and all else is at 0 K. Steam and hydrogen's other gaseous compounds are counted only as solids at 0 K, so in a crystal that hydrogen reduces easily the true formation energy is higher. With the Fermi level less than 2.35 eV above the valence-band top, or less than 1.10 eV below the conduction-band bottom, its energy is below zero, so it would form until it had pushed the Fermi level back.", "The remaining notes are on the crystal's structure and ground state.", "The crystal lies 18 meV per atom above another structure of this formula, a measured one (COD 4000621) in space group Cc too but with its atoms arranged differently."]}, "run_times": {"this_property": ["Our DFT code, r²SCAN single point (72 atoms, 12 k-points): 14 s on 16 vCPUs (AMD EPYC).", "Our DFT code, HSE06 single point with band energies (72 atoms, 6 k-points, bands at 1 k-point): 6.5 min on 32 vCPUs (AMD EPYC).", "Our DFT code, r²SCAN single point with band energies (72 atoms, 24 k-points, bands at 4 k-points): 42 s on 16 vCPUs (AMD EPYC).", "Our DFT code, r²SCAN DFPT Γ-point phonons, permittivity and Born charges with their ground state (72 atoms, 12 k-points, further k-points of its own for the field's response): 9.6 min on 16 vCPUs (AMD EPYC).", "pydefect, finite-size charge corrections, 11 runs: 2 to 3 s each on 4 vCPUs, summing to 24 s.", "Its runs, timed or not, include those on the perfect crystal, and any on an element, but not those behind its hull of competing phases."]}}